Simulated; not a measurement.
{"formula": "Ca5Al2Si3O14", "space_group": "C2/c", "property": "relaxed structure and formation energy", "method": {"name": "r²SCAN", "program": "dft", "known_error": "On oxides and halides in our tests, it missed measured formation enthalpies by 0.07 eV per atom and volumes by 1% on average. Its competing phases and elements may have used any of our builds. Put on one zero, their energies agreed within 0.13 meV per atom in nine of ten, but about one magnetic run in fifty ended in another state."}, "notes": ["A learned potential took the relaxation's first steps, and DFT finished it. No distortion of lower symmetry was looked for, except any that an order of spins or orbitals brings, so the crystal may be unstable against one.", "The hull is built from a list of measured and predicted phases of these elements, in the same method. Most of those were relaxed by a learned potential and then loosely by DFT, which in a few left the potential's cell as it was.", "A label such as Ca1 counts that element's sites, in the structure's order.", "The formation energy is relative to fcc Ca, fcc Al, diamond Si and O₂ molecules.", "The gap in r²SCAN is typically 20 to 30% too narrow, by our tests."], "structure": {"cell": {"a": 9.044, "b": 5.173, "c": 21.584, "beta": 97.98}, "sites": [["Ca", "4e", 0, 0.1865, 0.25], ["Ca", "8f", 0.096, 0.2501, 0.5403], ["Ca", "8f", 0.2057, 0.2555, 0.861], ["Al", "8f", 0.0518, 0.245, 0.4018], ["Si", "4c", 0.25, 0.25, 0], ["Si", "8f", 0.1428, 0.2622, 0.684], ["O", "8f", 0.0371, 0.0357, 0.6477], ["O", "8f", 0.0626, 0.4652, 0.1605], ["O", "8f", 0.1035, 0.2243, 0.0487], ["O", "8f", 0.135, 0.4726, 0.9485], ["O", "8f", 0.1632, 0.2053, 0.7569], ["O", "8f", 0.1721, 0.0145, 0.4536], ["O", "8f", 0.2, 0.2547, 0.3453]], "relaxed_in": "r²SCAN", "before_relaxation": {"source": "a calculated one from the Materials Cloud three-dimensional crystals database, as copied in the data set Massive Atomic Diversity", "space_group": "C2/c", "cell": {"a": 9.057, "b": 5.168, "c": 21.545, "beta": 97.99}, "sites": [["Ca", "4e", 0, 0.1814, 0.25], ["Ca", "8f", 0.0956, 0.2497, 0.5399], ["Ca", "8f", 0.2059, 0.2559, 0.8612], ["Al", "8f", 0.0517, 0.2445, 0.4014], ["Si", "4c", 0.25, 0.25, 0], ["Si", "8f", 0.1429, 0.2637, 0.6844], ["O", "8f", 0.034, 0.0408, 0.6472], ["O", "8f", 0.0655, 0.4587, 0.1613], ["O", "8f", 0.1034, 0.2175, 0.0487], ["O", "8f", 0.1316, 0.4693, 0.9483], ["O", "8f", 0.1621, 0.2003, 0.7577], ["O", "8f", 0.1759, 0.0183, 0.4535], ["O", "8f", 0.1989, 0.2591, 0.3446]]}}, "values": {"formation_energy_eV_per_atom": -3.264, "energy_above_hull_meV_per_atom": 57, "cohesive_energy_eV_per_atom": 6.24, "band_gap_eV": 5.57, "gap_is_direct": true, "least_direct_gap_eV": 5.57, "density_g_per_cm3": 3.74, "volume_Å3_per_atom": 10.42, "magnetic_order": "none", "dimensions_of_bonding": 3, "is_polar": false, "nearest_neighbours_Å": {"Si–O": 1.59, "Al–O": 1.87, "Ca–O": 2.24}, "neighbours": {"Ca1": "10 O (8 at 2.50 to 2.57 and 2 at 3.12 Å) and 2 Si at 3.10 Å [2 more O at 3.47 Å]", "Ca2": "12 O at 2.41 to 3.03 Å and 1 Al at 2.96 Å [CaO₁₂ cuboctahedron]", "Ca3": "10 O at 2.24 to 2.81 Å", "Al": "6 O at 1.87 to 1.95 Å [AlO₆ octahedron, angles 84 to 93°]", "Si1": "6 O (2 at 1.78, 2 at 1.81 and 2 at 1.82 Å) [SiO₆ octahedron]", "Si2": "4 O (1 at 1.59, 1 at 1.63 and 2 at 1.64 Å) [SiO₄ tetrahedron, angles 105 to 117°]", "O1, O2, O4 and O7": "1 Si at 1.63 to 1.82 Å, 1 Al at 1.87 to 1.95 Å (Si–O–Al 153 to 169°) and 4 Ca at 2.36 to 3.03 Å", "O3": "1 Si at 1.81 Å, 1 Al at 1.88 Å (Si–O–Al 172°) and 4 Ca at 2.42 to 2.73 Å", "O5": "1 Si at 1.59 Å and 3 Ca (1 at 2.24, 1 at 2.50 and 1 at 3.12 Å)", "O6": "1 Si at 1.78 Å, 1 Al at 1.88 Å (Si–O–Al 167°) and 4 Ca (2 at 2.41, 1 at 2.49 and 1 at 2.80 Å)"}, "shortest_distances_of_other_pairs_Å": {"Ca–Si": 2.97, "Ca–Ca": 3.45, "Al–Si": 3.48}, "lowest_mixture_of_other_formulas": [{"formula": "Ca2SiO4", "space_group": "Pnma", "share_of_atoms": 0.389, "formation_energy_eV_per_atom": -3.327, "structure_is_from": "the Materials Project"}, {"formula": "Ca2Al2SiO7", "space_group": "P2_1", "share_of_atoms": 0.333, "formation_energy_eV_per_atom": -3.322, "structure_is_from": "the Materials Project"}, {"formula": "Ca3Al2Si3O12", "space_group": "Ia-3d", "share_of_atoms": 0.278, "formation_energy_eV_per_atom": -3.313, "structure_is_from": "the Materials Project"}], "energy_above_that_mixture_meV_per_atom": 57}, "notes_on_the_results": {"notes": ["Through its 10 O, Ca1 shares faces with 4 Ca and 2 Al, edges with 2 Ca and 4 Si, and corners with 10 Ca and 2 Si. Through its 12 O, Ca2 shares faces with 6 Ca, 4 Al and 4 Si, and corners with 12 Ca. Through its 10 O, Ca3 shares faces with 5 Ca, 3 Al and 1 Si, edges with 1 Ca and 3 Si, and corners with 9 Ca and 1 Si. Through its 6 O, Al shares faces with 8 Ca, and corners with 6 Si. Through its 6 O, Si1 shares faces with 8 Ca, and corners with 6 Al. Through its 4 O, Si2 shares a face with 1 Ca, edges with 5 Ca, and corners with 2 Ca and 3 Al.", "No other structure of this formula was found to lie lower.", "No moments survive from a start with parallel spins.", "The band gap is direct, at Γ."]}, "run_times": {"relaxation_and_ground_state": ["The learned potential PET-MAD, first guess at the structure, which DFT may not use (48 atoms): 27 s on 4 vCPUs (AMD EPYC).", "r²SCAN single point, 2 runs (48 atoms): 16 s (25 k-points, spin-polarised) and 20 s (80 k-points) on 16 vCPUs (AMD EPYC).", "r²SCAN relaxation (48 atoms, 25 k-points, 6 steps): 16 s on 16 vCPUs (AMD EPYC).", "r²SCAN single point with band energies (48 atoms, 25 k-points, bands at 55 k-points): 3 s on one H100 GPU.", "r²SCAN single point with band energies (48 atoms, 25 k-points, bands at 11 k-points): 15 s on 16 vCPUs (AMD EPYC).", "Together these used 20 vCPU-minutes and 3 s of an H100."]}}